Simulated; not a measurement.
{"formula": "LiLa4NiO8", "space_group": "Cmmm", "property": "effective masses", "method": {"name": "r²SCAN+U without spin–orbit coupling or phonons, as the bare bands' conductivity masses, averaged over each edge's carriers at 300 K", "program": "The DFT code and BoltzTraP2 26.3.1"}, "notes": ["A carrier's mass is the harmonic mean over directions.", "The distance to the next band is the least at one k-point, among the states within 0.1 eV of the edge.", "The masses are averaged over magnetic domains.", "The moments are held in their order, which a real crystal may have lost at 300 K. Another order, even of nearly the same energy, can halve or double a heavy mass.", "Values are capped at 50 mₑ. A heavier mass is only rough, and the interpolation's noise can make it far too light.", "These masses can depend strongly on the U, and with the same U two codes differed by a quarter in one of our tests. Real carriers in such a crystal may hop as small polarons, which are left out.", "The remaining notes are on the crystal's structure and ground state.", "In our tests on oxides, the gap in r²SCAN with a U missed measured ones by 0.5 eV on average, and was about as often too wide as too narrow.", "r²SCAN+U can choose the wrong magnetic order, or give one to a crystal that really has none."], "caution": "Some of these results are doubtful; see the notes after them.", "values": {"electron_mass_mₑ": "over 50", "electron_masses_by_direction_mₑ": {"along a": 36, "along c": "over 50", "along b": "over 50"}, "electron_density_of_states_mass_mₑ": 17, "effective_density_of_conduction_states_at_300_K_per_cm3": 1.7e+21, "distance_to_the_next_conduction_band_of_its_spin_eV": 0.48, "hole_mass_mₑ": 4.0, "hole_masses_by_direction_mₑ": {"along b": 1.8, "along c": 9.6, "along a": 10}, "hole_density_of_states_mass_mₑ": 6.4, "effective_density_of_valence_states_at_300_K_per_cm3": 4e+20, "distance_to_the_next_valence_band_of_its_spin_eV": 0.03}, "structure": {"cell": {"a": 5.312, "b": 12.866, "c": 5.315}, "sites": [["Li", "2a", 0, 0, 0], ["La", "4i", 0, 0.3628, 0], ["La", "4j", 0, 0.1364, 0.5], ["Ni", "2c", 0.5, 0, 0.5], ["O", "4i", 0, 0.1799, 0], ["O", "4j", 0, 0.3244, 0.5], ["O", "8o", 0.2543, 0, 0.2565]], "relaxed_in": "r²SCAN+U (U = 2.4 eV on Ni)", "starting_structure": "a calculated one from the Materials Project"}, "ground_state": {"method": "r²SCAN+U", "program": "dft", "energy_above_hull_meV_per_atom": 0, "magnetic_order": "antiferromagnetic"}, "notes_on_the_results": {"notes": ["Electrons: 35.9 mₑ along a, 85 along c and 250 along b, with a harmonic mean of 69. Their density-of-states mass, with all bands and valleys, is 16.9 mₑ. At the edge's own wavevector, the next band of its spin lies 0.73 eV higher. Among the states within 0.1 eV of the edge, that vertical distance falls to about 0.48 eV.", "The gap of these bands, 2.14 eV, is well under HSE06's, 3.64, but HSE06 can overstate the gaps of such compounds, so either may be the nearer.", "The magnetic cell is twice as large as the crystal's primitive cell. That folds the bands, so the next band can be the same one, brought from another wavevector."], "on_the_method": {"known_error": "We have no test on magnets or on bands as narrow as its electrons' and holes', whose masses depend strongly on the functional and the U, and whose real carriers often hop as small polarons."}}, "run_times": {"this_property": ["r²SCAN+U single point with band energies, 5 runs (28 atoms, 150 k-points, spin-polarised): from 51 s (bands at 44 k-points) to 2.8 min (bands at 320 k-points) on 16 vCPUs (AMD EPYC), summing to 10 min.", "BoltzTraP2, band interpolation and Boltzmann transport (28 atoms, 12 bands, 556 irreducible k-points): 8 s on 4 vCPUs (AMD EPYC).", "Together these used 2.8 vCPU-hours."]}}